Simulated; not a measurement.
{"formula": "C14H24N6O12S2Zn", "space_group": "P-1", "property": "Bader charges", "method": {"name": "r²SCAN+rVV10, with Bader's analysis of the density", "program": "our DFT code", "known_error": "In our tests on over 100 crystals, our DFT code's and VASP's mean charges of an element differed by 0.01 e in the median, and by about 0.3 e at most, in perchlorates, where our DFT code's match a calculation with all the electrons."}, "notes": ["Sites are numbered by element in the order of the structure's list, and are given only where an element's atoms differ by 0.05 e or more.", "A Bader charge is not an oxidation state: in a salt it's usually smaller, and in an alloy it also counts how the atoms share the space.", "Our own script averages the atoms' charges, and gives any maximum of the density on a bond between two like atoms of a non-metal or metalloid to those atoms.", "The remaining notes are on the crystal's structure and ground state.", "In a crystal of molecules, the gap in r²SCAN+rVV10 was typically 35 to 45% narrower than by G₀W₀ in our tests."], "structure": {"cell": {"a": 5.14, "b": 8.904, "c": 11.667, "alpha": 99.71, "beta": 92.6, "gamma": 101.51}, "sites": [["N", "2i", 0.2314, 0.8631, 0.4515], ["N", "2i", 0.3262, 0.3928, 0.6424], ["N", "2i", 0.4391, 0.9504, 0.2973], ["H", "2i", 0.0629, 0.4282, 0.3272], ["H", "2i", 0.0771, 0.7735, 0.7094], ["H", "2i", 0.1018, 0.6539, 0.8175], ["H", "2i", 0.0926, 0.8768, 0.5118], ["H", "2i", 0.1208, 0.7815, 0.0821], ["H", "2i", 0.1761, 0.3947, 0.695], ["H", "2i", 0.2196, 0.3805, 0.0376], ["H", "2i", 0.3696, 0.5386, 0.1533], ["H", "2i", 0.393, 0.8627, 0.0389], ["H", "2i", 0.3449, 0.4566, 0.5779], ["H", "2i", 0.443, 0.0167, 0.2335], ["H", "2i", 0.428, 0.5788, 0.9246], ["Zn", "1a", 0, 0, 0], ["C", "2i", 0.018, 0.3278, 0.2561], ["C", "2i", 0.241, 0.1705, 0.8105], ["C", "2i", 0.2649, 0.9704, 0.3783], ["C", "2i", 0.3518, 0.738, 0.4466], ["C", "2i", 0.3773, 0.422, 0.1082], ["C", "2i", 0.4196, 0.1681, 0.7151], ["C", "2i", 0.4509, 0.273, 0.64], ["O", "2i", 0.0834, 0.263, 0.8176], ["O", "2i", 0.1427, 0.0781, 0.3883], ["O", "2i", 0.205, 0.8191, 0.0139], ["O", "2i", 0.2635, 0.0778, 0.8812], ["O", "2i", 0.2772, 0.1285, 0.1347], ["O", "2i", 0.2958, 0.6416, 0.5103], ["S", "2i", 0.3303, 0.2912, 0.2102]], "relaxed_in": "r²SCAN+rVV10", "starting_structure": "a measured one from the Crystallography Open Database"}, "values": {"mean_charges_e": {"N": -1.33, "H": 0.32, "Zn": 1.44, "C": 0.83, "O": -1.27, "S": 1.27}, "charges_of_unlike_sites_e": {"N1": -1.34, "N2": -1.29, "N3": -1.35, "H1": 0.08, "H2": 0.12, "H3": 0.08, "H4": 0.54, "H5": 0.64, "H6": 0.47, "H7": 0.09, "H8": 0.08, "H9": 0.63, "H10": 0.5, "H11": 0.52, "H12": 0.07, "C1": -0.19, "C2": 1.71, "C3": 2.01, "C4": 1.5, "C5": -0.2, "C6": 0.42, "C7": 0.55, "O1": -1.26, "O2": -1.26, "O3": -1.25, "O4": -1.27, "O5": -1.34, "O6": -1.23}, "mean_basin_volumes_Å3": {"N": 13.3, "H": 4.1, "Zn": 8.9, "C": 7.3, "O": 16.0, "S": 15.1}}, "ground_state": {"method": "r²SCAN+rVV10", "program": "our DFT code", "energy_above_hull_meV_per_atom": 158, "magnetic_order": "none"}, "notes_on_the_results": {"notes": ["The remaining notes are on the crystal's structure and ground state.", "Its volume ends 6% smaller than in the measured structure from which it began. The calculation leaves out thermal and zero-point expansion."]}, "run_times": {"this_property": ["Our DFT code, r²SCAN+rVV10 single point with Bader charges (59 atoms, 96 k-points): 46 s on 16 vCPUs (Intel Xeon)."]}}